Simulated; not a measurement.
{"formula": "HgCd3Se4", "space_group": "Pmn2_1", "property": "piezoelectric response", "method": {"name": "r²SCAN+rVV10, from the Berry phases and stresses of strained cells, the Born charges and the vibrations at Γ, at 0 K, with the response to a field in r²SCAN", "program": "dft", "known_error": "In our tests of r²SCAN on three crystals like wurtzite, d₃₃ was 2 to 20% from the measured one, and a soft crystal's coefficients, or those whose electrons' and atoms' parts largely cancel, can be much further off."}, "notes": ["The coefficients are the independent ones of one domain, in Voigt's notation, with x along a and y in the plane of a and b. e is for a held strain, and d for a free crystal. Both change sign in the inverted crystal.", "The values leave out spin–orbit coupling.", "The remaining notes are on the crystal's structure and ground state.", "Without spin–orbit coupling, a narrow gap in r²SCAN+rVV10 of a compound of Sb, Te, Hg or Tl can be too wide as well as too narrow.", "With spin–orbit coupling a gap in r²SCAN+rVV10 is usually too narrow, so it needn't be nearer the real one than the gap without."], "caution": "The crystal's structure or ground state is in some doubt; see the notes after the results.", "values": {"largest_longitudinal_e_C_per_m2": 0.33, "largest_longitudinal_d_pC_per_N": 8.3, "largest_shear_d_pC_per_N": 14.4, "size_of_hydrostatic_d_pC_per_N": 0.8, "largest_longitudinal_g_mV_m_per_N": 72.6, "largest_thickness_coupling_k2_percent": 1.2, "largest_shear_thickness_coupling_k2_percent": 3.0, "largest_clamped_film_e31f_C_per_m2": 0.37, "largest_harvesting_figure_GPa": 1.2, "e_C_per_m2": {"e15": 0.17, "e24": 0.16, "e31": 0.21, "e32": 0.21, "e33": -0.33}, "d_pC_per_N": {"d15": 14.4, "d24": 14.2, "d31": 4.5, "d32": 4.7, "d33": -8.3}, "elastic_constants_GPa": {"C11": 72.4, "C12": 47.5, "C13": 40.2, "C22": 72.5, "C23": 40.3, "C33": 83.5, "C44": 11.5, "C55": 11.5, "C66": 12.4}}, "structure": {"cell": {"a": 8.643, "b": 7.488, "c": 7.061}, "sites": [["Hg", "2a", 0, 0.1661, 0], ["Cd", "2a", 0, 0.8335, 0.5008], ["Cd", "4b", 0.25, 0.6665, 0.0006], ["Se", "2a", 0, 0.1665, 0.6222], ["Se", "2a", 0, 0.8311, 0.1261], ["Se", "4b", 0.2485, 0.6658, 0.626]], "relaxed_in": "r²SCAN+rVV10", "starting_structure": "a calculated one from the Alexandria database"}, "ground_state": {"method": "r²SCAN+rVV10", "program": "dft", "energy_above_hull_meV_per_atom": 11, "magnetic_order": "none"}, "notes_on_the_results": {"notes": ["The longitudinal e is largest in size along c, at −0.33 C/m². Of that, +0.79 comes from the electrons with the atoms held, and −1.12 from the atoms' shifts, to which the vibration at 156 cm⁻¹ (60% Se and 36% Cd, by kinetic energy) gives −0.96.", "A plate's most nearly longitudinal thickness vibration has a coupling k² of up to 1.2%, with the plate's normal along c. Along it, the static permittivity with the cell held is 12.4, and the stiffness against stretching is 84 GPa. A shear thickness vibration's k² is up to 3.0%, with the normal along (x, y, z) = (0.00, 0.52, 0.86). Its motion is along (x, y, z) = (0.00, 0.90, −0.43), with an e of 0.24 C/m² in size and a stiffness at zero field of 16.7 GPa. The static permittivity along that normal is 12.2.", "In a film that its substrate holds in the plane, the transverse coefficient e₃₁,f, which is the charge on its faces for a stretch in the plane, is up to 0.37 C/m² in size, with the film's normal along c. With that normal, e₃₁,f is +0.37 C/m² for any stretch in the plane. Of the +0.37, −0.77 comes from the electrons with the atoms held, and +1.14 from the atoms' shifts, to which the vibration at 156 cm⁻¹ (60% Se and 36% Cd, by kinetic energy) gives +1.01. The harvesting figure e₃₁,f²/ε is up to 1.2 GPa, with the normal along c, where the film's relative permittivity is 12.6.", "In size, the largest longitudinal d is 8.3 pC/N, along c. The largest voltage coefficient g of a plate with electrodes on its faces, which is d over the free crystal's permittivity, both along its normal, is 72.6 mV m/N, along c. The largest shear coefficient of any cut is 14.4 pC/N in size, with the field along a, and the shear in a plane that contains the field. The hydrostatic coefficient, which is the polarisation that an equal pressure on all sides gives, is 0.8 pC/N in size. For a field along the polar axis, in whichever sense gives the larger result, the least of the three principal strain coefficients is −4.7 pC/N.", "The remaining notes are on the crystal's structure and ground state.", "The ground state's band edges weren't searched for again with spin–orbit coupling, so its gap with that may be too wide."]}, "run_times": {"this_property": ["r²SCAN+rVV10 finite-difference Γ-point phonons with their ground state (16 atoms, 96 k-points): 6.8 min on 16 vCPUs (AMD EPYC).", "r²SCAN DFPT permittivity and Born charges with their ground state (16 atoms, 96 k-points, further k-points of its own for the field's response): 2.7 min on 16 vCPUs (AMD EPYC).", "r²SCAN+rVV10 single point with Berry-phase polarisation, 7 runs (16 atoms, 252 k-points): 38 to 92 s each on 16 vCPUs (AMD EPYC), summing to 6.7 min.", "Together these used 4.3 vCPU-hours."]}}